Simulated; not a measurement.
{"formula": "RhBi4", "space_group": "Ia-3d", "property": "orbital make-up of the electronic states", "method": {"name": "r²SCAN+rVV10, with Löwdin's projections of the states", "program": "our DFT code", "known_error": "In our tests on 61 crystals, our DFT code and VASP agreed within 0.05 eV on a centre and 1 point on a share nine times in ten, but another choice of orbitals often changes a share by 10 to 60% of itself, and typically moves a centre by 0.1 eV, or by 0.3 for an early metal's d and 0.7 for a metal's p."}, "notes": ["Our DFT code projects the states on free atoms' orbitals, made orthogonal by Löwdin's method, and our own script averages over energy, so counts and shares are approximate.", "A shell's centre is the mean energy of the middle 80% of its filled states, over all its element's atoms, and its marks are the means around their 10% and 90% points. Its count includes its share of the bonds, so a formally empty shell has one too.", "Energies are from the Fermi level, and states are counted down to −12 eV, or −17 for Bi 6s and Bi 6p. A shell may have gaps between its marks, so its centre is a mean and needn't be a level. Weight in a distant band can pull a mark far out, and the centre too.", "Densities of states are of both spins, and are converged to about 5%, except beside narrow peaks and in dips. Those at the Fermi level are averaged over about 0.1 eV, so beside a steep edge they take in its tail.", "The rest of the states lies in shells that aren't named, such as most elements' outer s, or in no orbital, as between the atoms. Most metals' empty p shells aren't projected on, so their neighbours' counts and shares take in part of that weight.", "These states are calculated without spin–orbit coupling, which would split Bi 6p."], "values": {"filled_shells": {"Rh 4d": {"electrons_per_atom": 8.5, "centre_eV": -2.67, "lower_mark_eV": -4.4, "upper_mark_eV": -1.3}, "Bi 6s": {"electrons_per_atom": 1.9, "centre_eV": -11.06, "lower_mark_eV": -12.9, "upper_mark_eV": -6.0}, "Bi 6p": {"electrons_per_atom": 3.0, "centre_eV": -3.15, "lower_mark_eV": -7.0, "upper_mark_eV": -1.0}}, "states_at_the_fermi_level_per_eV_per_atom": 0.27, "mean_states_per_eV_per_atom_in_ranges_from_the_fermi_level": {"−1.5 to 0 eV": 0.47, "−0.3 to 0 eV": 0.25, "0 to 0.3 eV": 0.35, "0 to 1.5 eV": 0.52}, "shares_at_the_fermi_level_percent": {"Bi 6p": 72, "Rh 4d": 17, "Bi 6s": 7, "the rest": 4}, "states_at_the_fermi_level_per_eV_per_atom_of_its_element": {"Rh 4d": 0.23, "Bi 6s": 0.024, "Bi 6p": 0.24}}, "structure": {"cell": {"a": 15.014}, "sites": [["Rh", "24c", 0.125, 0, 0.25], ["Bi", "96h", 0.0237, 0.0634, 0.6523]], "relaxed_in": "r²SCAN+rVV10", "starting_structure": "a calculated one from the Materials Project"}, "ground_state": {"method": "r²SCAN+rVV10", "program": "our DFT code", "energy_above_hull_meV_per_atom": 5, "magnetic_order": "none"}, "notes_on_the_results": {"notes": ["Within 1.5 eV of the Fermi level the density of states, per eV and atom and averaged over about 0.1 eV, is highest (0.91) at the lower end of that range. Within 1.5 eV of the Fermi level it is lowest (0.24) at −0.10 eV."]}, "run_times": {"this_property": ["Our DFT code, r²SCAN+rVV10 single point with density of states (60 atoms, 4×4×4 k-mesh, 7×7×7 k-mesh for the density of states): 4.4 min on 16 vCPUs (AMD EPYC)."]}}